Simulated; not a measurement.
{"formula": "Sc3TaFe8", "space_group": "P3m1", "property": "electric field gradients and quadrupole couplings", "method": {"name": "r²SCAN", "program": "dft", "known_error": "In our tests on 74 crystals, none a known magnet or with a U, 83 quadrupole couplings lay typically 10% from the measured ones, but small ones can be far off, and in four salts with nearly degenerate d orbitals Fe's Mössbauer splittings were mostly 1.6 to 3 times too large."}, "notes": ["The gradients are for atoms at rest. Vzz is the tensor's principal value of largest size. A coupling is the size of eQVzz/h, for the isotope's tabulated quadrupole moment Q (Stone, IAEA, INDC(NDS)-0833, 2021). A site's number counts its element's sites in the structure's order.", "Spin–orbit coupling is left out, which can move the gradients at and beside Ta. In our tests it moved some heavy elements' by next to nothing, and Bi's in Bi₂Se₃ by over half.", "The gradients are those of the magnetic state, whose order, uneven filling of the orbitals or slight distortion can give a site a gradient or an asymmetry that the structure's symmetry forbids. Where it makes a site's atoms differ, the largest is given. An NQR line leaves out the hyperfine field of that order, which would split it.", "The remaining notes are on the crystal's structure and ground state.", "r²SCAN puts the magnetic metals Cr, Fe and Co too low in energy beside many of their compounds, so one that has been made can seem unstable, most of all where that element is among its competing phases.", "The magnetic orders were compared without spin–orbit coupling, which is strong on Ta, and can change which is lowest.", "r²SCAN can give a metal moments that are too large, or that the real one lacks, and can choose the wrong order."], "caution": "Some of these results are doubtful; see the notes after them.", "values": {"sites": {"Sc1": {"Vzz_1e21_V_per_m2": 0.34, "asymmetry": 0.0, "Vzz_axis": "along c (towards a neighbouring Sc)", "isotope": "45Sc", "quadrupole_coupling_size_MHz": 1.79, "highest_NQR_line_MHz": 0.384}, "Sc2": {"Vzz_1e21_V_per_m2": -0.06, "asymmetry": 0.0, "Vzz_axis": "along c (towards a neighbouring Sc)", "isotope": "45Sc", "quadrupole_coupling_size_MHz": 0.299, "highest_NQR_line_MHz": 0.064}, "Sc3": {"Vzz_1e21_V_per_m2": -0.54, "asymmetry": 0.0, "Vzz_axis": "along c (towards a neighbouring Ta)", "isotope": "45Sc", "quadrupole_coupling_size_MHz": 2.86, "highest_NQR_line_MHz": 0.612}, "Ta": {"Vzz_1e21_V_per_m2": -2.6, "asymmetry": 0.0, "isotope": "181Ta", "quadrupole_coupling_size_MHz": 199, "highest_NQR_line_MHz": 42.6}, "Fe1": {"Vzz_1e21_V_per_m2": -5.88, "asymmetry": 0.0}, "Fe2": {"Vzz_1e21_V_per_m2": -6.78, "asymmetry": 0.0}, "Fe3": {"Vzz_1e21_V_per_m2": -5.54, "asymmetry": 0.22}, "Fe4": {"Vzz_1e21_V_per_m2": -5.38, "asymmetry": 0.1}}}, "structure": {"cell": {"a": 4.951, "c": 8.08}, "sites": [["Sc", "1a", 0, 0, 0], ["Sc", "1a", 0, 0, 0.3754], ["Sc", "1b", "1/3", "2/3", 0.5001], ["Ta", "1b", "1/3", "2/3", 0.8747], ["Fe", "1c", "2/3", "1/3", 0.4361], ["Fe", "1c", "2/3", "1/3", 0.9375], ["Fe", "3d", 0.4989, 0.5011, 0.1825], ["Fe", "3d", 0.8344, 0.1656, 0.6914]], "relaxed_in": "r²SCAN", "starting_structure": "a calculated one, made by putting other elements into a structure from the Materials Project or the Crystallography Open Database and relaxing it with the learned potential PET-OMat"}, "ground_state": {"method": "r²SCAN", "program": "dft", "energy_above_hull_meV_per_atom": 18, "magnetic_order": "ferrimagnetic"}, "notes_on_the_results": {"notes": ["At Sc2, a coarser mesh of k-points changes the gradient by 10%.", "At Ta, Fe1, Fe2, Fe3 and Fe4, a coarser mesh of k-points may change the gradient by up to a quarter, or by 0.04 × 10²¹ V/m² where it is small.", "The remaining notes are on the crystal's structure and ground state.", "The crystal lies 18 meV per atom above another structure of this formula, one from Alexandria in space group R3m."]}, "run_times": {"this_property": ["r²SCAN single point with electric field gradients, 2 runs (12 atoms, spin-polarised): 37 s (600 k-points) and 2.1 min (1,352 k-points) on 16 vCPUs."]}}